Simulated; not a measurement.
{"series": "N at the O vacancy of amorphous SiO₂ in a stack of amorphous SiO₂ on amorphous InGaZnO₄ (model 2), by its depth at interface 1, amorphous InGaZnO₄ under amorphous SiO₂", "what_changes": "its depth, and with it the local bonds and strain, which differ from site to site", "about": "These values are gathered from the members' own records, and the series may have further members that aren't given here. A pair of members is compared in the methods that have both. The methods disagree on it if two put it in opposite orders, each by more than any stated margin, and it's otherwise too close to tell if one is within that margin. Signs are counted likewise. A percentage is null where the mean size is within the margin. Agreement between methods doesn't show that they're right.", "quantities": [{"quantity": "the binding energy against the free atoms or radicals, in eV, with the Fermi level at mid-gap in amorphous InGaZnO₄", "methods_and_checks": ["Plane-wave PAW DFT, with waves that fade out about a cutoff of 510 eV and end at 561, the one k-point (¼, ¼, ¼) and 0.01 eV of Gaussian smearing. The meta-GGA r²SCAN and the screened hybrid HSE06 each relaxed all the atoms, at a fixed lattice. The learned potential PET-MAD proposed the forms. Each defect is in its lowest held charge, and a group such as OH is whole unless a note says otherwise. A layer's band edges are calculated apart, in the same functional on a k-mesh, and lined up by the potential at its inner atoms. They are the bulk material's, and lack a thin layer's confinement, though a monolayer's are those of the lone sheet. A crystal's have r²SCAN's shift from spin–orbit coupling, which nothing else has, and a glass's lie in the tails of its bands. Against 10 measured activation energies of H₂'s reaction with dangling bonds and of the H's loss, with zero-point terms, HSE06 was 0.35 eV off on average (16% of their size). That missed our marks, but beat predicting no change between like cases. The others' mean misses were: HISS 0.36 eV (17%), r²SCAN 0.39 eV (18%). At the Si and Ge of a channel, its barriers counted from H₂ in the gas were on average 0.33 eV too low (21%), and its energies to free an H atom 0.48 eV too high (18%). Some of the measured barriers count from H₂ dissolved in the oxide, which could move that first error by 0.1 eV (6%) either way. Those are all in Si, SiGe, SiC or SiO₂, and no other material's, passivant's or step's energy was checked. r²SCAN's anharmonic X–H stretches were on average 2.6% from 12 measured ones, some of them on free surfaces. That failed our check, as it did no better between like cases than predicting no change. Against 10 measured levels of dangling bonds at Si and SiC under SiO₂, HSE06 was 0.58 eV off on average (28% of the gap). That failed our check, as it did no better between like cases than predicting no change. On Si its +1/0 levels were on average 0.31 eV too low (28%), and its 0/−1 levels 0.13 eV too high (12%). On SiC those of a C adatom over a second-layer C, which may not be the measured centre, were 2.01 eV too high (62%). Against 46 measured levels of main-group defects in bulk crystals, placed in the middle of such stacks' channels, HSE06 gave a value for 43, and was 0.13 eV off on average (7% of the gap). That missed our marks, but beat predicting no change between like cases. Against 24 measured levels of transition metals placed likewise, HSE06 was 0.18 eV off on average (13% of the gap). That passed our check. Against 9 measured levels in insulators, which are less surely assigned, HSE06 gave a value for 7, and was 0.54 eV off on average (8% of the insulator's calculated gap), mostly too low. That missed our marks, but beat predicting no change between like cases. Against 36 measured valence offsets at insulators, HSE06 was 0.73 eV off on average (36% of their size), mostly too low. That missed our marks, but beat predicting no change between like cases. HSE06's isotropic hyperfine couplings were a median of 22% from 9 measured ones. That missed our marks, but beat predicting no change between like cases. For amorphous SiO₂ on amorphous InGaZnO₄ (model 2), the HSE06 barrier for holes from amorphous InGaZnO₄ into amorphous SiO₂, as a mean over its interfaces, is 0.48 eV (30%) under one laboratory's measurement."], "members": [{"member": "at a depth of -0.5 Å (O186, which was bonded to one In, one Si and one Zn)", "note": "At mid-gap HSE06 has the charge +2 when bare, and +5 with the passivant. Bare: In HSE06's charge +2, +1 and 0 the atoms that have moved or rebonded reach nearly or right across the cell, so that form may need its own periodic images. In HSE06's charge +2 the passivated vacancy has moved or spread, by the test that the bare one has. Such a charge's energies and levels include that rearrangement. Bare: In HSE06 these atoms have left their sites in the clean stack, by up to 2.2 Å: in charge +2, Si157; in charge +1 and 0, Zn44 and Si157. The energies and levels of such a charge include that rearrangement. Bare: In HSE06's charge +2, +1 and 0 the stack has rebonded well beyond the defect, and an atom over 5 Å away has moved by over 1 Å. Its energy and levels include that rearrangement. With the passivant: In HSE06 these atoms have left their sites in the clean stack, by up to 3.2 Å: in charge +5, +4, +3, +2 and +1, O106, O120 and O134. The energies and levels of such a charge include that rearrangement. With the passivant: In HSE06's charge +5, +4, +3, +2 and +1 the stack has rebonded well beyond the defect, and an atom over 5 Å away has moved by over 1 Å. Its energy and levels include that rearrangement. With the passivant: In HSE06 the far atoms' potential fits the model of charge +5, +4 and +3 poorly, so its correction is less sure.", "r²SCAN": 3.26}, {"member": "at a depth of 0.4 Å (O241, which was bonded to two In and one Si)", "note": "At mid-gap HSE06 has the charge +2 when bare, and +2 with the passivant. Bare: In HSE06 these atoms have left their sites in the clean stack, by up to 2.8 Å: in charge +2, +1 and 0, In28. The energies and levels of such a charge include that rearrangement. Bare: In HSE06's charge +2 the stack has rebonded well beyond the defect, and an atom over 5 Å away has moved by over 1 Å. Its energy and levels include that rearrangement. With the passivant: In HSE06 these atoms have left their sites in the clean stack, by up to 3.2 Å: in charge +5 and +4, In28, O78, O105 and O120; in charge +3, In28 and O183; in charge +2 and +1, O183. The energies and levels of such a charge include that rearrangement. With the passivant: In charge +3 the atoms ended in different forms in HSE06 and r²SCAN, so part of their difference is one of structure. With the passivant: In HSE06's charge +5, +4 and +3 the stack has rebonded well beyond the defect, and an atom over 5 Å away has moved by over 1 Å. Its energy and levels include that rearrangement. With the passivant: In HSE06 the far atoms' potential fits the model of charge +5, +4 and +3 poorly, so its correction is less sure. ", "r²SCAN": 4.2}, {"member": "at a depth of 1.7 Å (O204, which was bonded to two Si)", "note": "At mid-gap HSE06 has the charge +2 when bare, and +1 with the passivant. Bare: In HSE06's charge +2 and +1 the atoms that have moved or rebonded reach nearly or right across the cell, so that form may need its own periodic images. In HSE06's charge +5 the passivant has left the vacancy's neighbours, and bonds only to O177 and O233. The vacancy has itself moved or spread, so that charge's energies and levels include a rearrangement, which the bare defect's may lack. Bare: In r²SCAN charge +1 lies 0.48 eV lower, by its relaxation alone, once the defect has moved to a site nearby, which isn't counted here. Bare: In HSE06 charge +2 lies 0.31 eV lower, by its relaxation alone, once the defect has moved to a site nearby, which isn't counted here. Bare: In HSE06 these atoms have left their sites in the clean stack, by up to 1.8 Å: in charge +2 and +1, O234. The energies and levels of such a charge include that rearrangement. Bare: In charge +2 the atoms ended in different forms in HSE06 and r²SCAN, so part of their difference is one of structure. Bare: In HSE06's charge +1 the stack has rebonded well beyond the defect, and an atom over 5 Å away has moved by over 1 Å. Its energy and levels include that rearrangement. With the passivant: In HSE06 these atoms have left their sites in the clean stack, by up to 2.2 Å: in charge +5, In36, O79, Si157, Si164 and O233; in charge +4 and +3, In36, Si157 and O233; in charge +2, Si157. The energies and levels of such a charge include that rearrangement. With the passivant: In HSE06's charge +5, +4 and +3 the stack has rebonded well beyond the defect, and an atom over 5 Å away has moved by over 1 Å. Its energy and levels include that rearrangement. With the passivant: In HSE06 the far atoms' potential fits the model of charge +5 and +4 poorly, so its correction is less sure. ", "HSE06": 4.05, "HISS": 3.76, "r²SCAN": 4.43}, {"member": "at a depth of 5.7 Å (O130, which was bonded to two Si)", "note": "At mid-gap HSE06 has the charge +2 when bare, and 0 with the passivant. With the passivant: In charge +1 the atoms ended in different forms in HSE06 and r²SCAN, so part of their difference is one of structure. ", "HSE06": 3.86, "HISS": 3.92, "r²SCAN": 4.65}]}, {"quantity": "the energy that passivation takes up, in eV, with atoms exchanged with their elements and the Fermi level at mid-gap in amorphous InGaZnO₄", "methods_and_checks": ["Plane-wave PAW DFT, with waves that fade out about a cutoff of 510 eV and end at 561, the one k-point (¼, ¼, ¼) and 0.01 eV of Gaussian smearing. The meta-GGA r²SCAN and the screened hybrid HSE06 each relaxed all the atoms, at a fixed lattice. The learned potential PET-MAD proposed the forms. Each defect is in its lowest held charge, and a group such as OH is whole unless a note says otherwise. A layer's band edges are calculated apart, in the same functional on a k-mesh, and lined up by the potential at its inner atoms. They are the bulk material's, and lack a thin layer's confinement, though a monolayer's are those of the lone sheet. A crystal's have r²SCAN's shift from spin–orbit coupling, which nothing else has, and a glass's lie in the tails of its bands. Against 10 measured activation energies of H₂'s reaction with dangling bonds and of the H's loss, with zero-point terms, HSE06 was 0.35 eV off on average (16% of their size). That missed our marks, but beat predicting no change between like cases. The others' mean misses were: HISS 0.36 eV (17%), r²SCAN 0.39 eV (18%). At the Si and Ge of a channel, its barriers counted from H₂ in the gas were on average 0.33 eV too low (21%), and its energies to free an H atom 0.48 eV too high (18%). Some of the measured barriers count from H₂ dissolved in the oxide, which could move that first error by 0.1 eV (6%) either way. Those are all in Si, SiGe, SiC or SiO₂, and no other material's, passivant's or step's energy was checked. r²SCAN's anharmonic X–H stretches were on average 2.6% from 12 measured ones, some of them on free surfaces. That failed our check, as it did no better between like cases than predicting no change. Against 10 measured levels of dangling bonds at Si and SiC under SiO₂, HSE06 was 0.58 eV off on average (28% of the gap). That failed our check, as it did no better between like cases than predicting no change. On Si its +1/0 levels were on average 0.31 eV too low (28%), and its 0/−1 levels 0.13 eV too high (12%). On SiC those of a C adatom over a second-layer C, which may not be the measured centre, were 2.01 eV too high (62%). Against 46 measured levels of main-group defects in bulk crystals, placed in the middle of such stacks' channels, HSE06 gave a value for 43, and was 0.13 eV off on average (7% of the gap). That missed our marks, but beat predicting no change between like cases. Against 24 measured levels of transition metals placed likewise, HSE06 was 0.18 eV off on average (13% of the gap). That passed our check. Against 9 measured levels in insulators, which are less surely assigned, HSE06 gave a value for 7, and was 0.54 eV off on average (8% of the insulator's calculated gap), mostly too low. That missed our marks, but beat predicting no change between like cases. Against 36 measured valence offsets at insulators, HSE06 was 0.73 eV off on average (36% of their size), mostly too low. That missed our marks, but beat predicting no change between like cases. HSE06's isotropic hyperfine couplings were a median of 22% from 9 measured ones. That missed our marks, but beat predicting no change between like cases. For amorphous SiO₂ on amorphous InGaZnO₄ (model 2), the HSE06 barrier for holes from amorphous InGaZnO₄ into amorphous SiO₂, as a mean over its interfaces, is 0.48 eV (30%) under one laboratory's measurement."], "members": [{"member": "at a depth of -0.5 Å (O186, which was bonded to one In, one Si and one Zn)", "note": "At mid-gap HSE06 has the charge +2 when bare, and +5 with the passivant. Bare: In HSE06's charge +2, +1 and 0 the atoms that have moved or rebonded reach nearly or right across the cell, so that form may need its own periodic images. In HSE06's charge +2 the passivated vacancy has moved or spread, by the test that the bare one has. Such a charge's energies and levels include that rearrangement. Bare: In HSE06 these atoms have left their sites in the clean stack, by up to 2.2 Å: in charge +2, Si157; in charge +1 and 0, Zn44 and Si157. The energies and levels of such a charge include that rearrangement. Bare: In HSE06's charge +2, +1 and 0 the stack has rebonded well beyond the defect, and an atom over 5 Å away has moved by over 1 Å. Its energy and levels include that rearrangement. With the passivant: In HSE06 these atoms have left their sites in the clean stack, by up to 3.2 Å: in charge +5, +4, +3, +2 and +1, O106, O120 and O134. The energies and levels of such a charge include that rearrangement. With the passivant: In HSE06's charge +5, +4, +3, +2 and +1 the stack has rebonded well beyond the defect, and an atom over 5 Å away has moved by over 1 Å. Its energy and levels include that rearrangement. With the passivant: In HSE06 the far atoms' potential fits the model of charge +5, +4 and +3 poorly, so its correction is less sure.", "r²SCAN": 1.53}, {"member": "at a depth of 0.4 Å (O241, which was bonded to two In and one Si)", "note": "At mid-gap HSE06 has the charge +2 when bare, and +2 with the passivant. Bare: In HSE06 these atoms have left their sites in the clean stack, by up to 2.8 Å: in charge +2, +1 and 0, In28. The energies and levels of such a charge include that rearrangement. Bare: In HSE06's charge +2 the stack has rebonded well beyond the defect, and an atom over 5 Å away has moved by over 1 Å. Its energy and levels include that rearrangement. With the passivant: In HSE06 these atoms have left their sites in the clean stack, by up to 3.2 Å: in charge +5 and +4, In28, O78, O105 and O120; in charge +3, In28 and O183; in charge +2 and +1, O183. The energies and levels of such a charge include that rearrangement. With the passivant: In charge +3 the atoms ended in different forms in HSE06 and r²SCAN, so part of their difference is one of structure. With the passivant: In HSE06's charge +5, +4 and +3 the stack has rebonded well beyond the defect, and an atom over 5 Å away has moved by over 1 Å. Its energy and levels include that rearrangement. With the passivant: In HSE06 the far atoms' potential fits the model of charge +5, +4 and +3 poorly, so its correction is less sure. "}, {"member": "at a depth of 1.7 Å (O204, which was bonded to two Si)", "note": "At mid-gap HSE06 has the charge +2 when bare, and +1 with the passivant. Bare: In HSE06's charge +2 and +1 the atoms that have moved or rebonded reach nearly or right across the cell, so that form may need its own periodic images. In HSE06's charge +5 the passivant has left the vacancy's neighbours, and bonds only to O177 and O233. The vacancy has itself moved or spread, so that charge's energies and levels include a rearrangement, which the bare defect's may lack. Bare: In r²SCAN charge +1 lies 0.48 eV lower, by its relaxation alone, once the defect has moved to a site nearby, which isn't counted here. Bare: In HSE06 charge +2 lies 0.31 eV lower, by its relaxation alone, once the defect has moved to a site nearby, which isn't counted here. Bare: In HSE06 these atoms have left their sites in the clean stack, by up to 1.8 Å: in charge +2 and +1, O234. The energies and levels of such a charge include that rearrangement. Bare: In charge +2 the atoms ended in different forms in HSE06 and r²SCAN, so part of their difference is one of structure. Bare: In HSE06's charge +1 the stack has rebonded well beyond the defect, and an atom over 5 Å away has moved by over 1 Å. Its energy and levels include that rearrangement. With the passivant: In HSE06 these atoms have left their sites in the clean stack, by up to 2.2 Å: in charge +5, In36, O79, Si157, Si164 and O233; in charge +4 and +3, In36, Si157 and O233; in charge +2, Si157. The energies and levels of such a charge include that rearrangement. With the passivant: In HSE06's charge +5, +4 and +3 the stack has rebonded well beyond the defect, and an atom over 5 Å away has moved by over 1 Å. Its energy and levels include that rearrangement. With the passivant: In HSE06 the far atoms' potential fits the model of charge +5 and +4 poorly, so its correction is less sure. ", "r²SCAN": 0.35}, {"member": "at a depth of 5.7 Å (O130, which was bonded to two Si)", "note": "At mid-gap HSE06 has the charge +2 when bare, and 0 with the passivant. With the passivant: In charge +1 the atoms ended in different forms in HSE06 and r²SCAN, so part of their difference is one of structure. ", "HSE06": 1.04, "HISS": 0.77, "r²SCAN": 0.14}]}, {"quantity": "the level +5/+4 with the passivant, in eV over the valence edge of amorphous InGaZnO₄"}, {"quantity": "the level +4/+3 with the passivant, in eV over the valence edge of amorphous InGaZnO₄"}, {"quantity": "the level +3/+2 with the passivant, in eV over the valence edge of amorphous InGaZnO₄"}, {"quantity": "the level +2/+1 with the passivant, in eV over the valence edge of amorphous InGaZnO₄"}, {"quantity": "the level +1/0 with the passivant, in eV over the valence edge of amorphous InGaZnO₄"}, {"quantity": "the level 0/−1 with the passivant, in eV over the valence edge of amorphous InGaZnO₄"}]}